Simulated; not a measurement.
{"reaction": "Ni(CO)3 → Ni(CO)2 + CO", "what": "Loss of CO from tricarbonylnickel as a neutral molecule, in the gas", "ligands": {"CO": "carbonyl"}, "about": "Each species is calculated as one uncharged molecule in vacuum, in its lowest form found, whatever its form in a real solid, liquid or vapour. Molecules are chosen to fill series, and some have never been made.", "series": ["Loss of CO from M(CO)3 as a neutral molecule, in the gas", "Loss of L from NiL3 as a neutral molecule, in the gas", "Loss of CO from Ni(CO)ₙ as a neutral molecule, in the gas"], "method": {"program": "The DFT code, in Gaussian basis sets, with all electrons and scalar relativity (X2C).", "structures": "Shapes, conformers and spins were searched with the learned potential OrbMol-v2. The lowest few of each spin were then relaxed in PBE0-D3(BJ), which also gave the harmonic vibrations. That used x2c-TZVPPall on C and H, and the energies' basis on other atoms.", "energies": "Single points on those structures, each with a search for lower electronic states, in x2c-TZVPPall (quadruple zeta from K on) with added diffuse functions, and with no counterpoise correction. Open shells are unrestricted, and so is a singlet where that lowers it. Each species has the spin that is lowest in ωB97M-V, which is the main method. ωB97M(2) is a double hybrid.", "CCSD(T)": "On restricted Hartree–Fock orbitals, in x2c-TZVPPall, plus MP2's change on going to x2c-QZVPPall with added diffuse functions. Hf to Hg instead have cc-pwCVTZ-PP and cc-pwCVQZ-PP, with core potentials. The valence is correlated, with any shells just under it, and the rest is frozen. It isn't extrapolated to a complete basis.", "thermal_terms": "An ideal gas at 1 bar, of rigid rotors with PBE0-D3(BJ)'s unscaled harmonic vibrations. The entropy of modes under about 100 cm⁻¹ is damped by Grimme's formula. Only one conformer counts, so entropies and free energies of floppy molecules are rough. All the methods share these terms, and the spin–orbit shift.", "charges_and_bond_orders": "Intrinsic charges and spin populations come from the DFT code's own form of intrinsic atomic orbitals, and bond orders are Wiberg–Mayer indices in similar orbitals.", "spin_orbit_coupling": "Only degenerate radicals' first-order lowering is counted, from their PBE0 orbitals, or for a free atom from the DFT code's built-in PBE atom."}, "check_against_measurements": "On 25 measured binding enthalpies of neutral ligands (mostly CO on transition metals, and amines and ethers on group 13), ωB97M-V is off by a mean of 13 kJ/mol (12%), and misses the marks that were set beforehand. Its changes between like molecules are 52% off, and 23 of the 27 clear ones have the right sign. The other methods' mean errors are PBE0-D3(BJ) 14% (a miss), r²SCAN-D4 17% (a miss), ωB97M(2) 27% (a miss), CCSD(T) 9.9% on 18. CCSD(T)'s leaves out 2 cases with a free Cu atom or opposed spins, withheld by a rule made after this check showed that such values can be far off.", "check_of_the_search": "Of 139 random reactions that were searched again, with 2.5 times the effort and other random starts, 0 of 263 species and 2 of 32 saddles came out over 4 kJ/mol lower. The largest fall in a barrier was 41 kJ/mol (13%). The reaction enthalpies moved by a mean of 0.1 kJ/mol (0.04%). That leaves out 1 whose repeat hadn't ended.", "products_less_reactants": {"enthalpy_at_298_K_kJ_per_mol": {"ωB97M-V": 125.1, "PBE0-D3(BJ)": 141.9, "r²SCAN-D4": 167.1, "ωB97M(2)": 165.5, "CCSD(T)": 140.4}, "agreement": "The 5 values agree on its sign. They span 42 kJ/mol, or 34% of ωB97M-V's.", "its_parts_kJ_per_mol": {"ωB97M-V electronic energy": 130.9, "spin–orbit shift": 0.0, "PBE0-D3(BJ) zero-point energy": -7.8, "heating to 298 K": 2.0}, "PBE0-D3(BJ)_entropy_at_298_K_J_per_mol_K": 150, "ωB97M-V_Gibbs_energy_at_1_bar_kJ_per_mol": {"298 K": 80, "500 K": 48, "700 K": 17}, "D3(BJ)_dispersion's_part_of_PBE0's_value_kJ_per_mol": 5.5}, "the_broken_bond_in_PBE0-D3(BJ)": {"ligand": "CO", "distances_Å": {"Ni–C": 1.783}, "bond_order": 0.69, "relaxed_force_constant_N_per_m": 247, "ligand's_intrinsic_charge_e": -0.16, "ligand's_Bader_charge_e": -0.15, "electronic_energy_to_part_the_unrelaxed_fragments_kJ_per_mol": 179, "their_relaxation_afterwards_kJ_per_mol": {"the rest": -31, "the ligand": -1}}, "ceilings_on_the_rate": {"method": "A rough ceiling, as no path was searched: the equilibrium constant, times the rate at which the two products would rejoin if every collision of hard spheres 5 Å across did so, and at most kT/h. A barrier to rejoining, a change of spin or the need to line up makes the real rate lower, perhaps by powers of ten. It's the forward rate alone, in the high-pressure limit, so a small molecule at a reactor's pressure can be far slower, and a surface far faster. The rates aren't checked against measurements, and an error of 10 kJ/mol changes one 8-fold at 300 °C. The methods share their entropies, whose error can be tenfold too, and isn't in the spread.", "200 °C": {"log10_of_the_rate_per_s": {"ωB97M-V": 4.1, "PBE0-D3(BJ)": 2.2, "r²SCAN-D4": -0.6, "ωB97M(2)": -0.4, "CCSD(T)": 2.4}, "spread_across_methods_in_powers_of_ten": 4.6, "in_ωB97M-V": {"set_by": "the products' parting", "ΔH_kJ_per_mol": 124, "log10_of_the_prefactor_of_exp(−ΔH/RT)_per_s": 17.7}}, "300 °C": {"log10_of_the_rate_per_s": {"ωB97M-V": 6.5, "PBE0-D3(BJ)": 5.0, "r²SCAN-D4": 2.7, "ωB97M(2)": 2.8, "CCSD(T)": 5.1}, "spread_across_methods_in_powers_of_ten": 3.8, "in_ωB97M-V": {"set_by": "the products' parting", "ΔH_kJ_per_mol": 123, "log10_of_the_prefactor_of_exp(−ΔH/RT)_per_s": 17.7}}, "400 °C": {"log10_of_the_rate_per_s": {"ωB97M-V": 8.2, "PBE0-D3(BJ)": 6.9, "r²SCAN-D4": 4.9, "ωB97M(2)": 5.0, "CCSD(T)": 7.0}, "spread_across_methods_in_powers_of_ten": 3.3, "in_ωB97M-V": {"set_by": "the products' parting", "ΔH_kJ_per_mol": 122, "log10_of_the_prefactor_of_exp(−ΔH/RT)_per_s": 17.6}}}, "species": [{"species": "Ni(CO)3", "name": "tricarbonylnickel", "formula": "C3NiO3", "spin": "singlet", "starts_relaxed": {"by the learned potential": 16, "by DFT, until clearly higher": 3}, "in_PBE0-D3(BJ)": {"bonds_to_the_centre": [{"ligand": "CO", "count": 3, "distances_Å": {"Ni–C": 1.783}, "bond_order": 0.69, "relaxed_force_constant_N_per_m": 247, "ligand's_intrinsic_charge_e": -0.16}], "angles_degrees": {"C–Ni–C": [120]}, "centre's_charge_e": {"intrinsic": 0.48, "Bader": 0.46}, "dipole_moment_D": 0.0, "highest_filled_level_eV": -7.44, "orbital_gap_eV": 4.66, "zero_point_energy_kJ_per_mol": 62.2, "entropy_at_298_K_J_per_mol_K": 357, "strongest_harmonic_infrared_bands_[cm⁻¹,km/mol]": [[485, 182], [516, 21], [2128, 2682]], "atoms_Å": "Ni 0.000 0.000 0.000; C 0.819 -1.039 -1.196; O 1.339 -1.700 -1.957; C 0.043 1.773 -0.182; O 0.070 2.902 -0.297; C -0.860 -0.735 1.378; O -1.407 -1.203 2.255"}}, {"species": "Ni(CO)2", "name": "dicarbonylnickel", "formula": "C2NiO2", "spin": "singlet", "starts_relaxed": {"by the learned potential": 16, "by DFT, until clearly higher": 3}, "in_PBE0-D3(BJ)": {"bonds_to_the_centre": [{"ligand": "CO", "count": 2, "distances_Å": {"Ni–C": 1.748}, "bond_order": 0.86, "relaxed_force_constant_N_per_m": 280, "ligand's_intrinsic_charge_e": -0.11}], "angles_degrees": {"C–Ni–C": [146]}, "centre's_charge_e": {"intrinsic": 0.23, "Bader": 0.35}, "dipole_moment_D": 1.18, "highest_filled_level_eV": -6.76, "orbital_gap_eV": 4.55, "zero_point_energy_kJ_per_mol": 41.0, "entropy_at_298_K_J_per_mol_K": 310, "strongest_harmonic_infrared_bands_[cm⁻¹,km/mol]": [[398, 3], [462, 3], [524, 157], [2100, 2069], [2193, 92]], "atoms_Å": "Ni 0.000 0.000 0.000; C -1.614 -0.078 0.667; O -2.677 -0.258 1.026; C 1.181 -0.795 -1.013; O 1.847 -1.418 -1.693"}}, {"species": "CO", "name": "carbon monoxide", "formula": "CO", "smiles": "[C-]#[O+]", "spin": "singlet"}], "run_times": ["search over shapes, conformers and spins, with the learned potential OrbMol-v2, 3 runs (2 to 7 atoms): 11 to 28 s each on 4 vCPUs (AMD EPYC, Intel Xeon).", "PBE0-D3(BJ) relaxations and vibrations, in the DFT code, 3 runs (2 to 7 atoms): 6 to 258 s each on 4 vCPUs (AMD EPYC).", "single points in four functionals, with PBE0's charges and bond orders, in the DFT code, 3 runs (2 to 7 atoms): 9 to 104 s each on 4 vCPUs (AMD EPYC).", "CCSD(T) in a triple-zeta basis, and MP2 in a quadruple-zeta one, in the DFT code, 2 runs (5 to 7 atoms): 30 to 88 s each on 8 vCPUs (AMD EPYC).", "CCSD(T) in a triple-zeta basis, and MP2 in a quadruple-zeta one, in the DFT code (2 atoms): 3 s on 4 vCPUs (AMD EPYC).", "PBE0-D3(BJ) single points of the two unrelaxed fragments, in the DFT code (5 atoms): 14 s on 4 vCPUs (AMD EPYC)."]}